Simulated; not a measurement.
{"formula": "InGeS3", "space_group": "P-31m", "property": "point defect", "of": {"defect": "As on S's site"}, "method": {"name": "HSE06 supercell at one k-point, with the atoms held where r²SCAN+rVV10 left them after a search in PBEsol, and corrected for its size", "program": "VASP 6.6.1, with our DFT code for the band gap and the permittivities, and pydefect 0.10.1 for the correction", "known_error": "Only two deep acceptors' levels were checked, which were 0.06 and 0.13 eV deeper than measured; it binds localised holes less deeply than our study in r²SCAN, by up to 2 eV in the widest gaps."}, "notes": ["Charges from +3 to −1 were calculated, in a supercell of 60 atoms whose images lie 10.9 Å apart. There, at one mean-value k-point, away from Γ, VASP relaxed 15 defect structures with PBEsol, and then, with r²SCAN+rVV10, the best at each charge that the defect held. A relaxation stops, often at its first step in the second functional, once it is predicted to gain under 4 meV more in the first or 8 meV in the second, and that gain is counted. One that runs out of steps may have up to 50 meV left. The size correction (after Kumagai and Oba) uses a static permittivity of 5.4 to 15.0 by axis.", "VASP then ran HSE06 on six of the defect's structures and on the perfect cell, with the atoms held. Those are the states that were stable in r²SCAN or might become so, and the hybrid hasn't tested any other charge. The valence-band top is the perfect cell's highest level, moved by r²SCAN's step from its k-point to the true top, and the gap of 1.9 eV is HSE06's by our DFT code.", "Only the nearest neighbours are listed, so longer bonds may be left out.", "The remaining notes are on the crystal's structure and ground state.", "The gap in r²SCAN+rVV10 is typically 20 to 30% too narrow, by our tests."], "caution": "The crystal's structure or ground state is in some doubt; see the notes after the results.", "structure": {"cell": {"a": 6.298, "c": 6.549}, "sites": [["In", "2c", "1/3", "2/3", 0], ["Ge", "2e", 0, 0, 0.1782], ["S", "6k", 0.3433, 0, 0.2581]], "relaxed_in": "r²SCAN+rVV10", "starting_structure": "a calculated one from the Alexandria database"}, "values": {"host_band_gap_eV": 1.91, "stable_charges": [3, 2, 1, -1], "transition_levels": [{"charges": "+3/+2", "above_valence_band_eV": 0.34, "below_conduction_band_eV": 1.57}, {"charges": "+2/+1", "above_valence_band_eV": 0.6, "below_conduction_band_eV": 1.31}, {"charges": "+1/-1", "above_valence_band_eV": 1.1, "below_conduction_band_eV": 0.81}]}, "ground_state": {"method": "r²SCAN+rVV10", "program": "our DFT code", "energy_above_hull_meV_per_atom": 6, "magnetic_order": "none"}, "notes_on_the_results": {"notes": ["As the Fermi level rises through the gap, the defect's charge goes from +3 to +2, then +1, then −1. (+3/+2) lies 0.34 eV above the valence-band top and 1.57 eV below the conduction-band bottom. (+2/+1) lies 0.60 eV above the valence-band top and 1.31 eV below the conduction-band bottom. (+1/−1) lies 1.10 eV above the valence-band top and 0.81 eV below the conduction-band bottom. It takes more than one electron at once (negative U), and there the charge 0 lies 0.12 eV higher.", "Counting from the valence-band top, the study from r²SCAN+rVV10's energies, in the same gap, has (+3/+2) at 0.35 eV; (+2/+1) at 0.59 eV; (+1/0) at 0.99 eV; (0/−1) at 1.05 eV. That study's energy at a charge of 0 isn't plain r²SCAN's, whose self-interaction tends to spread a carrier. The trapped hole's energy is taken from its orbital, as calculated in the same structure without that carrier.", "At a charge of −1, it has 1 Ge at 2.36 Å and 2 In at 2.67 Å, where S had 1 Ge at 2.22 Å and 2 In at 2.67 Å, and lies 0.3 Å off the site. At a charge of +1, it has 1 S at 2.36 Å, 1 Ge at 2.43 Å and 1 In at 2.86 Å, where S had 1 Ge at 2.22 Å and 2 In at 2.67 Å (of which 1 In is now 3.75 Å away), and lies 0.8 Å off the site, and one S atom has moved 0.7 Å towards the defect's site. At a charge of +2, with one unpaired electron and 69% of the atoms' spin on one As, it has 1 S at 2.28 Å and 1 Ge at 2.48 Å, where S had 1 Ge at 2.22 Å and 2 In at 2.67 Å (of which 2 In are now 3.52 to 3.97 Å away), and lies 1.0 Å off the site. At a charge of +3, it has 2 S at 2.25 to 2.52 Å and 1 Ge at 2.69 Å, where S had 1 Ge at 2.22 Å and 2 In at 2.67 Å (of which 2 In are now 3.62 to 4.59 Å away), and lies 1.7 Å off the site.", "With self-interaction taken out, the study in r²SCAN traps a hole 1.05 eV from the valence-band top, at a charge of 0. Methods can differ by half an eV or more on such a carrier, even on one structure.", "The remaining notes are on the crystal's structure and ground state.", "The crystal lies 6 meV per atom above another structure of this formula, one from our own calculations in space group R-3."]}, "run_times": {"this_property": ["Our DFT code, r²SCAN single point, 2 runs (10 atoms): 7 s (4×4×4 k-mesh) and 10 s (192 k-points) on 4 vCPUs (AMD EPYC).", "Our DFT code, r²SCAN single point with band energies, 2 runs (10 atoms, 4×4×4 k-mesh): 9 s (bands at 15 k-points) and 14 s (bands at 63 k-points) on 4 vCPUs (AMD EPYC).", "Our DFT code, HSE06 single point with band energies (10 atoms, 81 k-points, bands at 1 k-point): 60 s on 16 vCPUs (Intel Xeon).", "Our DFT code, r²SCAN single point with band energies (10 atoms, 96 k-points, bands at 4 k-points): 8 s on 4 vCPUs (Intel Xeon).", "Our DFT code, r²SCAN DFPT Γ-point phonons, permittivity and Born charges with their ground state (10 atoms, 81 k-points, further k-points of its own for the field's response): 93 s on 4 vCPUs (Intel Xeon 6975P-C).", "pydefect, finite-size charge corrections, 50 runs: 2 to 5 s each on 4 vCPUs, summing to 2.6 min.", "Its runs, timed or not, include those on the perfect crystal, and the semilocal search for the defect's structures."]}}